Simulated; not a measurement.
{"formula": "C2H5N11O2", "space_group": "P-1", "property": "band gap", "method": {"name": "HSE06, without phonons or spin–orbit coupling, but for the values that name the coupling", "program": "dft", "known_error": ""}, "notes": ["Coordinates of k are in the reciprocal axes of the conventional cell."], "values": {"band_gap_eV": 3.3, "gap_type": "direct", "valence_top_at": "zone-boundary point k = (0.5, 0, 0)", "conduction_bottom_at": "zone-boundary point k = (0.5, 0, 0)", "least_direct_gap_eV": 3.3, "band_gap_with_spin_orbit_eV": 3.3}, "structure": {"cell": {"a": 6.992, "b": 7.202, "c": 8.709, "alpha": 68.28, "beta": 86.98, "gamma": 78.79}, "sites": [["C", "2i", 0.028, 0.286, 0.3382], ["C", "2i", 0.4455, 0.1443, 0.8006], ["H", "2i", 0.0012, 0.7526, 0.937], ["H", "2i", 0.111, 0.9475, 0.6374], ["H", "2i", 0.2074, 0.8525, 0.8915], ["H", "2i", 0.2191, 0.5999, 0.9271], ["H", "2i", 0.3278, 0.5569, 0.2917], ["O", "2i", 0.2964, 0.883, 0.3636], ["O", "2i", 0.4909, 0.1012, 0.3093], ["N", "2i", 0.095, 0.2258, 0.4952], ["N", "2i", 0.109, 0.4356, 0.2335], ["N", "2i", 0.1129, 0.7953, 0.7041], ["N", "2i", 0.135, 0.7454, 0.8772], ["N", "2i", 0.234, 0.2075, 0.9612], ["N", "2i", 0.2224, 0.3411, 0.489], ["N", "2i", 0.2264, 0.4626, 0.3358], ["N", "2i", 0.2947, 0.0769, 0.8862], ["N", "2i", 0.3455, 0.3467, 0.9201], ["N", "2i", 0.4391, 0.9536, 0.2989], ["N", "2i", 0.4818, 0.309, 0.8184]], "relaxed_in": "r²SCAN+rVV10", "starting_structure": "a measured one from the Crystallography Open Database"}, "ground_state": {"method": "r²SCAN+rVV10", "program": "dft", "energy_above_hull_meV_per_atom": 477, "band_gap_eV": 2.19, "magnetic_order": "none"}, "notes_on_the_results": {"notes": ["The valence bands are as high at the zone-boundary point k = (0, 0.5, 0), to within 0.01 eV.", "Spin–orbit coupling doesn't change the gap in r²SCAN on this structure, and so is taken not to change HSE06's."]}, "run_times": {"this_property": ["HSE06 single point with band energies (40 atoms, 36 k-points, bands at 7 k-points): 41 s on 32 vCPUs (Intel Xeon).", "r²SCAN single point, 2 runs (40 atoms): 6 s (36 k-points) and 19 s (100 k-points) on 16 vCPUs.", "r²SCAN single point with band energies, 2 runs (40 atoms, 36 k-points): 21 s (bands at 45 k-points) and 24 s (bands at 106 k-points) on 16 vCPUs (Intel Xeon).", "r²SCAN+SOC single point with band energies (40 atoms, 36 k-points, with a search for the band edges over many further k-points): 15 s on 16 vCPUs (AMD EPYC).", "Together these used 45 vCPU-minutes.", "Of these, the runs added for a study of the band edges with spin–orbit coupling (methods run: r²SCAN, r²SCAN+SOC) used 23 vCPU-minutes.", "A calculation may also rest on runs that weren't added for it."]}}